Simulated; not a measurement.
{"formula": "ZrNi4As2", "space_group": "P4_2/mnm", "property": "surface energy and work function", "of": {"face": "(1 0 0)", "termination": "As, with Ni at 0.43 Å beneath it as cut"}, "method": {"name": "r²SCAN on a slab", "program": "dft", "known_error": "In our r²SCAN tests on four faces of Fe and Ni, work functions were 0.25 to 1.0 eV too low, and Fe's mean surface energy matched measurement; other magnets' are untested."}, "notes": ["The slab was started in the crystal's magnetic order, and no other was tried at the face.", "The surface stress is rough: in our test on one face of a metal, it went from 0.8 to 1.9 N/m with the mesh and the thickness.", "The slab is bare and stoichiometric. A learned potential (PET-OMat) chose its cut and starting positions, from which r²SCAN relaxed it. A reconstruction may have been missed, and no other thickness was tried."], "caution": "The crystal's structure or ground state is in some doubt; see the notes after the results.", "values": {"surface_energy_J_per_m2": 1.92, "work_function_eV": 4.84, "tensile_surface_stress_averaged_over_directions_N_per_m": 1.9, "outer_atoms_move_out_from_slab_middle_A": {"As": 0.03}}, "structure": {"cell": {"a": 7.037, "c": 3.719}, "sites": [["Zr", "2a", 0, 0, 0], ["Ni", "8i", 0.1559, 0.5895, 0], ["As", "4f", 0.2829, 0.2829, 0]], "relaxed_in": "r²SCAN", "starting_structure": "a calculated one from the Materials Project", "slab": {"atoms": 28, "thickness_A": 14.1, "surface_cell": {"a": 3.72, "b": 7.04, "gamma": 90.0}}}, "ground_state": {"method": "r²SCAN", "program": "dft", "energy_above_hull_meV_per_atom": 0, "magnetic_order": "ferromagnetic", "kind_of_order_is_decided_in_this_method": false}, "notes_on_the_results": {"notes": ["The cut breaks 22.9 Ni–As (2.34 Å), 22.9 Zr–Ni (3.09 to 3.12 Å), 7.6 Ni–Ni (2.53 Å) and 7.6 Zr–As (2.82 Å) bonds per nm², for the two new faces together.", "The remaining notes are on the crystal's structure and ground state.", "The magnetic order is undecided, since the lowest states are too close to rank with confidence. DFT often gives a metal weak moments that the real one lacks, so this one's may not be real."]}, "run_times": {"this_property": ["The learned potential PET-OMat, first guess at the structure, which DFT may not use (14 atoms): 8 s on 4 vCPUs (AMD EPYC).", "The learned potential PET-OMat, screening and relaxations of candidate slabs, 3 runs (at most 96 atoms): from 70 s (1 face) to 4.5 min (11 faces) on 16 vCPUs (AMD EPYC), summing to 8.5 min.", "r²SCAN relaxation in a fixed cell, 5 runs (spin-polarised, cell with vacuum): from 1.9 min (28 atoms, 60 k-points, 5 steps) to 13 min (84 atoms, 25 k-points, 5 steps) on 16 vCPUs (AMD EPYC), summing to 38 min.", "r²SCAN single point, 13 runs: from 57 s (14 atoms, 1,134 k-points) to 16 min (84 atoms, 64 k-points, spin-polarised, cell with vacuum) on 16 vCPUs (AMD EPYC), summing to 44 min.", "Together these used 24 vCPU-hours.", "These runs were for 4 cuts of its faces together."]}}